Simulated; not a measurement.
{"subject": "Diffusion of one Si adatom on Mo(211)", "series": ["Adatoms on Mo(211), in which the adatom changes", "Si adatoms on metals' bcc (211) faces, in which the substrate's metal changes"], "substrate": "The cell has Mo₈₄ and one adatom, in 10.89 × 13.34 Å at 90°, and is 23.2 Å high. It was cut from the bcc crystal (a = 3.143 Å in r²SCAN+rVV10), with close-packed rows along x, and its lowest 36 atoms are held. The clean slab was relaxed in each semilocal method, also from one random shake, which found nothing lower by over 0.02 eV. No other reconstruction was tried, whatever the real face does.", "method": {"r²SCAN+rVV10": "Plane-wave PAW in the DFT code, with a cutoff of 450 eV (the middle of a smooth one), 3 × 3 k-points centred on Γ, Gaussian smearing of 0.15 eV extrapolated to zero, and a dipole correction. Sites and saddles were run without spin, unless a test of each found a lower magnetic state. Each site and saddle is converged to 0.03 eV/Å on DFT's own forces, and each saddle's DFT curvature along its path is negative or nearly zero, unless a doubt says otherwise. Forces had an SCF tolerance of 1e-6 eV an atom, which is looser than the default. Each energy had the default, and the program's search for lower electronic states. In a magnetic slab that search keeps the order of the slab's moments.", "PBEsol": "Converged in the same way at its own lattice constant (-0.4%), with a cutoff of 420 eV. Its points began at r²SCAN+rVV10's, and it had no search of its own for other sites or paths.", "RPBE": "Converged in the same way at its own lattice constant (+1.0%), with a cutoff of 420 eV. Its points began at r²SCAN+rVV10's, and it had no search of its own for other sites or paths.", "search": "The learned potential PET-MAD-S v1.6.0 and then PET-OMAD-S v1.0.0, corrected to this case's 24 r²SCAN+rVV10 points, proposed the structures. From 9 unlike places it found 1 site and traced 2 paths between sites, and 2 exchanges with one surface atom, of which DFT followed the lowest if it came within about 0.6 eV of the hops. Every energy here is DFT's, but which sites a saddle joins, and the stability of each point in other directions, rest on that corrected potential.", "left_out": "The energies have no zero-point or thermal part, and no spin–orbit coupling. The cell is neutral, and the surface has no defects but those named."}, "known_errors": ["Against 87 measured barriers on flat faces, mostly of metals, r²SCAN+rVV10's median error is 26% (0.08 eV), more often too high than too low, which misses our mark of 20%. Between cases that share an adatom or a substrate and differ by over 0.1 eV, it has the right order in 169 of 186 pairs, with a mean error of 47% of the mean difference. The measurements have errors too, and those of different laboratories sometimes differ severalfold. On the 67 that all three have, the median errors are 25% in r²SCAN+rVV10, 26% in PBEsol and 19% in RPBE.", "Against 26 measured adsorption energies of metal atoms, nearly all on metals, r²SCAN+rVV10's median error is 26% (0.53 eV; always guessing the measured median gives 15%), and it binds too strongly in 21. That misses our mark of 10%.", "A harder search from other starts, begun on another potential, was made for 24 random cases of this sort. It changed none of 31 barriers by over 0.03 eV, and 2 more had a value in only one of the searches. Rearranged structures are only met by chance, and it met one over 0.1 eV below the usual search's lowest in 1 of those cases. In one its lowest site was 1.6 eV (20%) higher.", "In 15 random cases on flat metals, two more layers with a finer k-mesh and more vacuum changed barriers by a mean of 0.01 eV (2% of their mean size) and at most 0.03 eV, and adsorption energies by a mean of 0.04 eV (1% or less of their mean size) and at most 0.14 eV. In 1 case the larger cell gave no barrier. In one more the two cells' lowest sites were unlike structures, 2.8 eV apart.", "In 11 random cases on flat metals, a wider cell changed barriers by a mean of 0.01 eV (3% of their mean size) and at most 0.07 eV, and adsorption energies by a mean of 0.04 eV (1% of their mean size) and at most 0.11 eV. In one more the two cells' lowest sites were unlike structures, 1.1 eV apart."], "meanings": "An adsorption energy is from the clean slab and the free atom, and is negative where the atom binds. A barrier for hopping is the highest saddle on the lowest route that was found from the adatom's lowest site to a copy of it, less that site's energy. A structure counts as rearranged, and not as a site, if an atom of the slab has left its place, or if the adatom lies over 2 Å below where it would touch the slab from above (by covalent radii). In an exchange the adatom takes a surface atom's place, and that atom becomes the adatom. Its barrier also counts from the lowest site.", "doubts": ["Some of these results are doubtful; see the notes after them."], "energies_eV": {"barrier for hopping, in the easiest direction": {"r²SCAN+rVV10": 0.614, "PBEsol": 0.574, "RPBE": 0.537}, "barrier for hopping, in any other direction": {"r²SCAN+rVV10": 1.968, "PBEsol": 1.982, "RPBE": 1.742}, "barrier for exchange with a surface atom": {"r²SCAN+rVV10": 1.77, "PBEsol": 1.68, "RPBE": 1.559}, "adsorption energy": {"r²SCAN+rVV10": -6.357, "PBEsol": -6.501, "RPBE": -5.596}}, "agreement_between_methods": ["The barrier for hopping spans 0.077 eV among these 3 methods, or 13% of their mean size.", "The adsorption energy spans 0.905 eV among these 3 methods, or 15% of their mean size.", "Of the easiest hop and exchange, the easiest hop is lower in r²SCAN+rVV10, PBEsol and RPBE.", "They agree on the sign of each energy that more than one of them gives."], "rates_per_second": {"about": "At 25, 100, 250 and 400 °C, for crossing one copy of that saddle from the site that its barrier counts from, by transition-state theory with no tunnelling or recrossing. Every method takes r²SCAN+rVV10's prefactors, which treat the adatom alone, on a held slab, as a quantum harmonic oscillator. The prefactors haven't been checked against measurements, and an error of 0.1 eV in a barrier changes a rate 49-fold at 25 °C and 5.6-fold at 400 °C.", "hopping, in the easiest direction": {"prefactor": "4.8e12, 4.8e12, 4.7e12, 4.7e12 (from vibrations of 4.9, 7.4 and 9.2 THz at the site, and 7.6 and 9.3 THz across the saddle)", "r²SCAN+rVV10": "2.0e2, 2.4e4, 5.8e6, 1.2e8", "PBEsol": "9.5e2, 8.4e4, 1.4e7, 2.4e8", "RPBE": "4.0e3, 2.7e5, 3.2e7, 4.5e8", "fastest_over_slowest": "20, 11, 5.5, 3.8"}, "hopping, in any other direction": {"prefactor": "4.9e12, 4.9e12, 4.9e12, 4.9e12 (from vibrations of 4.9, 7.4 and 9.2 THz at the site, and 7.0 and 9.8 THz across the saddle)", "r²SCAN+rVV10": "2.7e-21, 1.3e-14, 5.4e-7, 9.0e-3", "PBEsol": "1.6e-21, 8.4e-15, 3.9e-7, 7.0e-3", "RPBE": "1.8e-17, 1.5e-11, 8.1e-5, 4.4e-1", "fastest_over_slowest": "1.1e4, 1.7e3, 2.1e2, 63"}, "exchange with a surface atom": {"prefactor": "4.8e12, 4.8e12, 4.7e12, 4.7e12 (assumed to be that for hopping in the easiest direction, so these rates may be tenfold off or more)", "r²SCAN+rVV10": "5.8e-18, 5.9e-12, 4.2e-5, 2.6e-1", "PBEsol": "1.9e-16, 9.7e-11, 3.1e-4, 1.2e0", "RPBE": "2.1e-14, 4.2e-9, 4.5e-3, 1.0e1", "fastest_over_slowest": "3.7e3, 7.1e2, 1.1e2, 38"}}, "routes_in_r²SCAN+rVV10": {"barrier for hopping, in the easiest direction": "The route runs along the close-packed rows. On the corrected potential the route has 1 move, of 2.7 Å, and advances by (-2.7, 0.0) Å.", "barrier for hopping, in any other direction": "The route runs across the close-packed rows. On the corrected potential the route has 1 move, of 4.5 Å, and advances by (0.0, 4.5) Å.", "barrier for exchange with a surface atom": "On the corrected potential the Mo atom that is pushed out ends 4.9 Å from where the adatom was, across the close-packed rows."}, "sites_and_saddles_in_r²SCAN+rVV10": {"lowest site": {"nearest_neighbours_A": "1 Mo at 2.48, 2 Mo at 2.59, 1 Mo at 2.78", "height_over_the_clean_slab's_outermost_atom_A": 1.06, "most_displaced_atom_of_the_slab": "Mo, by 0.15 Å", "adatom's_Bader_charge_e": -0.54, "adatom's_Hirshfeld_moment_muB": 0.0, "cell's_moment_muB": 0.35, "change_in_the_work_function_eV": 0.15, "atoms_around_the_adatom_A": "Si 0.00 0.00 0.00; Mo 0.96 0.00 -2.29; Mo -0.89 2.21 -1.03; Mo -0.89 -2.21 -1.03; Mo -1.82 0.00 -2.11; Mo 1.82 2.14 -1.01; Mo 1.82 -2.14 -1.01; Mo -0.06 -2.23 -3.43; Mo -0.06 2.23 -3.43"}, "saddle of the hop in the easiest direction": {"energy_over_the_lowest_site_eV": 0.614, "nearest_neighbours_A": "1 Mo at 2.49, 2 Mo at 2.55", "height_over_the_clean_slab's_outermost_atom_A": 1.21, "most_displaced_atom_of_the_slab": "Mo, by 0.16 Å", "adatom's_Bader_charge_e": -0.43, "adatom's_Hirshfeld_moment_muB": 0.01, "cell's_moment_muB": 0.57, "change_in_the_work_function_eV": 0.16, "adatom's_rough_share_of_the_motion_along_the_path": 0.94, "atoms_around_the_adatom_A": "Si 0.00 0.00 0.00; Mo -0.33 0.00 -2.46; Mo 0.58 -2.20 -1.15; Mo 0.58 2.20 -1.15; Mo -2.08 -2.17 -1.19; Mo -2.08 2.17 -1.19; Mo 2.38 0.00 -2.31; Mo -3.06 0.00 -2.32; Mo 3.31 -2.22 -1.22; Mo 3.31 2.22 -1.22"}, "saddle of the hop in another direction": {"energy_over_the_lowest_site_eV": 1.968, "nearest_neighbours_A": "1 Mo at 2.42, 1 Mo at 2.43", "height_over_the_clean_slab's_outermost_atom_A": 1.96, "most_displaced_atom_of_the_slab": "Mo, by 0.10 Å", "adatom's_Bader_charge_e": -0.26, "adatom's_Hirshfeld_moment_muB": 0.0, "cell's_moment_muB": 0.21, "change_in_the_work_function_eV": 0.26, "adatom's_rough_share_of_the_motion_along_the_path": 0.97, "atoms_around_the_adatom_A": "Si 0.00 0.00 0.00; Mo 1.42 0.00 -1.96; Mo -1.49 0.00 -1.92; Mo 0.37 -2.21 -3.03; Mo 0.37 2.21 -3.03; Mo -0.55 0.00 -4.33"}, "saddle of the exchange": {"energy_over_the_lowest_site_eV": 1.77, "nearest_neighbours_A": "1 Mo at 2.48, 2 Mo at 2.51, 1 Mo at 2.74", "height_over_the_clean_slab's_outermost_atom_A": 0.74, "most_displaced_atom_of_the_slab": "Mo, by 1.14 Å, with its neighbours 1 Mo at 2.37, 1 Si at 2.51, 1 Mo at 2.55, 1 Mo at 2.82 Å", "adatom's_Bader_charge_e": -0.5, "adatom's_Hirshfeld_moment_muB": 0.01, "cell's_moment_muB": 0.54, "change_in_the_work_function_eV": 0.04, "adatom's_rough_share_of_the_motion_along_the_path": 0.31, "atoms_around_the_adatom_A": "Si 0.00 0.00 0.00; Mo -1.40 0.86 -1.86; Mo 1.42 0.83 -1.90; Mo -0.27 -2.48 -0.32; Mo 2.29 -1.34 -0.71; Mo -0.39 2.97 -0.73; Mo 0.39 -1.45 -3.04; Mo -3.04 -1.44 -0.75; Mo 2.33 3.02 -0.75; Mo -2.28 -1.42 -3.08"}, "end of the exchange": {"nearest_neighbours_A": "1 Mo at 2.59, 1 Mo at 2.66, 1 Mo at 2.67, 1 Mo at 2.69, 1 Mo at 2.72, 1 Mo at 2.79, 1 Mo at 2.96, 1 Mo at 3.00, 1 Mo at 3.08", "height_over_the_clean_slab's_outermost_atom_A": 0.03, "most_displaced_atom_of_the_slab": "Mo, by 2.78 Å, with its neighbours 1 Mo at 2.31, 1 Mo at 2.62, 1 Mo at 2.74 Å", "place": "in the place of the atom that it pushed out", "adatom's_Bader_charge_e": -0.54, "adatom's_Hirshfeld_moment_muB": 0.0, "cell's_moment_muB": 0.23, "change_in_the_work_function_eV": -0.05, "atoms_around_the_adatom_A": "Si 0.00 0.00 0.00; Mo 0.81 -0.01 -2.46; Mo 2.66 -0.01 -0.04; Mo -1.02 2.21 -1.11; Mo -2.69 -0.04 -0.02; Mo -0.95 -2.22 -1.26; Mo -1.50 -2.14 0.99; Mo 1.69 2.17 -1.09; Mo 1.73 -2.19 -1.09; Mo -1.91 0.01 -2.41"}}, "clean_surface": {"work_function_eV": {"r²SCAN+rVV10": 4.17, "PBEsol": 4.17, "RPBE": 3.91}, "top_layer's_d_band_centre_from_the_Fermi_level_eV": {"r²SCAN+rVV10": {"Mo": -0.21}}, "largest_Hirshfeld_moment_of_an_atom_muB": {"r²SCAN+rVV10": 0.22, "PBEsol": 0.0, "RPBE": 0.0}}, "free_atom": {"moment_muB": {"r²SCAN+rVV10": 2.0, "PBEsol": 2.0, "RPBE": 2.0}}, "notes_on_the_results": {"doubts": ["The clean slab is magnetic in r²SCAN+rVV10 (up to 0.22 μB on an atom), but not in PBEsol and RPBE. That magnetism may be an error of the functional, which its values then carry."]}, "run_times": ["r²SCAN+rVV10 relaxation of a bulk metal in the DFT code (1 atoms): 9 s on 8 vCPUs (AMD EPYC).", "r²SCAN+rVV10 relaxation of a clean slab (84 atoms): 2,131 s on 16 vCPUs (AMD EPYC).", "search for sites and paths on the learned potential PET-MAD-S v1.6.0 (85 atoms): 242 s on 8 vCPUs (AMD EPYC).", "r²SCAN+rVV10 single points that steer the search in the DFT code, 3 runs (85 atoms): 11 to 19 s each on one H100.", "search for sites and paths on the learned potential PET-OMAD-S v1.0.0, corrected to the DFT points so far, 2 runs (85 atoms): 218 to 359 s each on 8 vCPUs (AMD EPYC, Intel Xeon).", "r²SCAN+rVV10 points that settle a minimum, and its search for lower states, in the DFT code, 2 runs (85 atoms): 114 to 122 s each on one H100.", "r²SCAN+rVV10 points that settle a saddle, and its search for lower states, in the DFT code, 3 runs (85 atoms): 111 to 139 s each on one H100.", "r²SCAN+rVV10 single point of a clean slab, with the search for lower states, in the DFT code (84 atoms): 2,612 s on 16 vCPUs (AMD EPYC).", "r²SCAN+rVV10 states of a free atom in the DFT code (1 atoms): 172 s on 8 vCPUs (AMD EPYC).", "r²SCAN+rVV10 single points for the adatom's vibrations in the DFT code, 3 runs (85 atoms): 67 to 100 s each on one H100.", "PBEsol relaxation of a bulk metal in the DFT code (1 atoms): 7 s on 8 vCPUs (AMD EPYC).", "PBEsol relaxation of a clean slab, 2 runs (84 atoms): 53 to 301 s each on 16 vCPUs (AMD EPYC).", "PBEsol single point of a clean slab, with the search for lower states, in the DFT code (84 atoms): 290 s on 16 vCPUs (AMD EPYC).", "PBEsol states of a free atom in the DFT code (1 atoms): 39 s on 8 vCPUs (AMD EPYC).", "PBEsol points that settle a minimum, and its search for lower states, in the DFT code (85 atoms): 35 s on one H100.", "PBEsol points that settle a saddle, and its search for lower states, in the DFT code, 3 runs (85 atoms): 33 to 47 s each on one H100.", "RPBE relaxation of a bulk metal in the DFT code (1 atoms): 7 s on 8 vCPUs (AMD EPYC).", "RPBE relaxation of a clean slab, 2 runs (84 atoms): 43 to 375 s each on 16 vCPUs (AMD EPYC).", "RPBE single point of a clean slab, with the search for lower states, in the DFT code (84 atoms): 322 s on 16 vCPUs (AMD EPYC).", "RPBE states of a free atom in the DFT code (1 atoms): 31 s on 8 vCPUs (AMD EPYC).", "RPBE points that settle a minimum, and its search for lower states, in the DFT code (85 atoms): 30 s on one H100.", "RPBE points that settle a saddle, and its search for lower states, in the DFT code, 3 runs (85 atoms): 33 to 41 s each on one H100."]}